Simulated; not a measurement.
{"formula": "Mg9V10O24", "space_group": "P-1", "property": "surface energy and band edges", "of": {"face": "(1 0 2)", "terminations": ["half a plane of O, with V2O (out of Mg2V4O4) at 0.14 Å, O (out of 4 O) at 0.26 Å, Mg at 0.91 Å and Mg at 1.19 Å beneath it as cut", "Mg, with 3 O (out of 4 O) at 0.83 Å, Mg2V2O3 (out of Mg2V4O4) at 0.97 Å, half a plane of O at 1.12 Å and Mg at 1.75 Å beneath it as cut"]}, "method": {"name": "r²SCAN+U (U = 1 eV on V) on a slab", "program": "dft"}, "notes": ["The cut isn't flat, but goes round some atoms.", "The cut breaks 9.3 V–O (1.96 to 2.09 Å) and 8.4 Mg–O (1.97 to 2.15 Å) bonds per nm², for the two new faces together.", "The slab's two sides differ, so its energy and stress are their means, and any pair of numbers is in the order of the terminations.", "With a U, the d or f electrons at a face may have several states, and no other was sought.", "The slab is bare and stoichiometric. A learned potential (PET-OMat) chose its cut.", "The remaining notes are on the crystal's structure and ground state.", "In our tests on oxides, the gap in r²SCAN with a U missed measured ones by 0.5 eV on average, and was about as often too wide as too narrow.", "r²SCAN+U can choose the wrong magnetic order, or give one to a crystal that really has none.", "With a U, an order of the d orbitals can distort a crystal far more than it really does."], "caution": "Some of these results are doubtful; see the notes after them.", "values": {"mean_surface_energy_J_per_m2": null, "ionisation_energy_eV": null, "electron_affinity_eV": null}, "structure": {"cell": {"a": 5.892, "b": 5.907, "c": 15.024, "alpha": 89.11, "beta": 89.5, "gamma": 60.28}, "sites": [["Mg", "1a", 0, 0, 0], ["Mg", "1c", 0, 0.5, 0], ["Mg", "1d", 0.5, 0, 0], ["Mg", "2i", 0.1678, 0.6664, 0.5418], ["Mg", "2i", 0.1722, 0.6604, 0.7995], ["Mg", "2i", 0.4927, 0.0019, 0.8464], ["V", "1e", 0.5, 0.5, 0], ["V", "1f", 0.5, 0, 0.5], ["V", "2i", 0.1607, 0.6729, 0.1647], ["V", "2i", 0.1672, 0.1667, 0.6627], ["V", "2i", 0.3234, 0.835, 0.3376], ["V", "2i", 0.3262, 0.3466, 0.3373], ["O", "2i", 0.0019, 0.4702, 0.7473], ["O", "2i", 0.0085, 0.9808, 0.2569], ["O", "2i", 0.1604, 0.1708, 0.9158], ["O", "2i", 0.1714, 0.6626, 0.4107], ["O", "2i", 0.1777, 0.6641, 0.9301], ["O", "2i", 0.1929, 0.1593, 0.4179], ["O", "2i", 0.3342, 0.8313, 0.0842], ["O", "2i", 0.3382, 0.3307, 0.0798], ["O", "2i", 0.3394, 0.8537, 0.5844], ["O", "2i", 0.3498, 0.3097, 0.5879], ["O", "2i", 0.4641, 0.5144, 0.252], ["O", "2i", 0.4829, 0.0134, 0.2747]], "relaxed_in": "r²SCAN+U (U = 1 eV on V)", "starting_structure": "a calculated one from the Materials Project", "slab": {"atoms": 215, "thickness_A": 21.2, "surface_cell": {"a": 5.91, "b": 18.17, "gamma": 89.1}}}, "ground_state": {"method": "r²SCAN+U", "program": "dft", "energy_above_hull_meV_per_atom": 87, "magnetic_order": "ferrimagnetic"}, "notes_on_the_results": {"notes": ["As cut, the slab has an electric field inside, from a polar cut or from charge that passes between its sides, and it wasn't relaxed. Another termination of this face needn't have one. Such a field tilts a slab's levels, and makes its energy depend on its thickness. So its figures are unreliable, and none is given as a value.", "The remaining notes are on the crystal's structure and ground state.", "The crystal's relaxation began in space group C2/m with 43 atoms in the primitive cell, and didn't keep that symmetry.", "Against the structure on which the magnetic orders were first compared, the lowest one's relaxation strains the crystal by up to 1.2% and shifts atoms by up to 0.08 Å."], "on_the_method": {"known_error": "None applies, since it gives no value."}}, "run_times": {"this_property": ["The learned potential PET-OMat, first guess at the structure, which DFT may not use (43 atoms): 16 s on 4 vCPUs (AMD EPYC).", "The learned potential PET-OMat, screening and relaxations of candidate slabs, 8 runs: from 8 s (at most 96 atoms) to 16 min (at most 200 atoms, 15 faces) on 16 vCPUs, summing to 33 min.", "r²SCAN+U single point, 11 runs (215 atoms, spin-polarised, cell with vacuum): from 28 min (10 k-points) to 2.0 h (30 k-points) on 32 vCPUs, summing to 10 h.", "r²SCAN+U single point, 15 runs (spin-polarised): from 32 s (43 atoms, 70 k-points) to 70 min (215 atoms, 10 k-points, cell with vacuum) on 16 vCPUs, summing to 4.0 h.", "r²SCAN+U relaxation in a fixed cell, 8 runs (spin-polarised): from 5.3 min (43 atoms, 70 k-points, 6 steps) to 46 min (129 atoms, 14 k-points, cell with vacuum, 9 steps) on 16 vCPUs (Intel Xeon), summing to 3.2 h.", "r²SCAN+U relaxation in a fixed cell, 2 runs (215 atoms, spin-polarised, cell with vacuum): 59 min (8 k-points, 14 steps) and 2.4 h (14 k-points, 17 steps) on 32 vCPUs (Intel Xeon).", "r²SCAN+U single point with band energies (215 atoms, 30 k-points, bands at 14 k-points, spin-polarised, cell with vacuum): 42 min on 32 vCPUs (Intel Xeon).", "r²SCAN+U single point with band energies, 3 runs (spin-polarised): from 23 s (43 atoms, 24 k-points, bands at 1 k-point) to 37 min (215 atoms, 10 k-points, bands at 14 k-points, cell with vacuum) on 16 vCPUs, summing to 38 min.", "HSE06 single point with band energies (43 atoms, 24 k-points, bands at 2 k-points, spin-polarised): 3.7 min on 32 vCPUs (Intel Xeon).", "Together these used 589 vCPU-hours.", "These runs were for 7 cuts of its faces together."]}}